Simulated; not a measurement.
{"formula": "Ni3Pt4Sn", "space_group": "I4/mmm", "property": "surface energy and work function", "of": {"face": "(1 0 1)", "terminations": ["Ni, with Pt at 0.44 Å and Ni at 0.94 Å beneath it as cut", "Pt, with Sn at 0.50 Å beneath it as cut"]}, "method": {"name": "r²SCAN on a slab", "program": "dft", "known_error": "In our r²SCAN tests on four faces of Fe and Ni, work functions were 0.25 to 1.0 eV too low, and Fe's mean surface energy matched measurement; other magnets' are untested."}, "notes": ["The slab was started in the crystal's magnetic order, and no other was tried at the face.", "The surface stress is rough: in our test on one face of a metal, it went from 0.8 to 1.9 N/m with the mesh and the thickness.", "The moments are sizes, for each element's outermost atoms, however deep those lie. Each is within a sphere whose radius is about 0.4 of its atom's shortest bond, so a change in that bond at the face changes the value by that alone.", "The slab's two sides differ, so its energy and stress are their means, and any pair of numbers is in the order of the terminations.", "The slab is bare and stoichiometric. A learned potential (PET-OMat) chose its cut and starting positions, from which r²SCAN relaxed it, with its middle held. A reconstruction may have been missed, and no other thickness was tried.", "The values leave out spin–orbit coupling.", "The remaining notes are on the crystal's structure and ground state.", "r²SCAN can give a metal moments that are too large, or that the real one lacks, and can choose the wrong order."], "values": {"mean_surface_energy_J_per_m2": 1.99, "work_function_eV": [4.78, 4.67], "mean_tensile_surface_stress_averaged_over_directions_N_per_m": 2.2, "outer_atoms_move_out_from_slab_middle_A": [{"Ni": -0.24}, {"Pt": -0.26}], "moment_within_spheres_of_topmost_atoms_μB": [{"Ni": 1.06}, {"Ni": 1.0}], "their_moment_within_spheres_in_the_crystal_μB": [{"Ni": 0.98}, {"Ni": 0.98}]}, "structure": {"cell": {"a": 3.931, "c": 14.657}, "sites": [["Ni", "2a", 0, 0, 0], ["Ni", "4e", 0, 0, 0.2483], ["Pt", "8g", 0, 0.5, 0.1325], ["Sn", "2b", 0, 0, 0.5]], "relaxed_in": "r²SCAN", "starting_structure": "a calculated one from the Alexandria database", "slab": {"atoms": 24, "thickness_A": 11.4, "surface_cell": {"a": 3.93, "b": 7.84, "gamma": 104.5}}}, "ground_state": {"method": "r²SCAN", "program": "dft", "energy_above_hull_meV_per_atom": 27, "magnetic_order": "ferromagnetic"}, "notes_on_the_results": {"notes": ["The cut breaks 26.8 Ni–Pt (2.60 to 2.76 Å), 13.4 Pt–Pt (2.78 Å), 6.7 Ni–Ni (2.78 Å), 6.7 Ni–Sn (2.78 Å) and 6.7 Pt–Sn (2.76 Å) bonds per nm², for the two new faces together.", "Another cut of this face gives 1.88 J/m².", "Another cut of this face gives 1.94 J/m²."]}, "run_times": {"this_property": ["The learned potential PET-OMat, first guess at the structure, which DFT may not use (8 atoms): 9 s on 4 vCPUs (AMD EPYC).", "The learned potential PET-OMat, screening and relaxations of candidate slabs, 3 runs (at most 96 atoms): from 26 s (1 face) to 3.8 min (14 faces) on 16 vCPUs, summing to 5.0 min.", "r²SCAN relaxation in a fixed cell, 5 runs (spin-polarised, cell with vacuum): from 86 s (32 atoms, 49 k-points, 4 steps) to 13 min (24 atoms, 50 k-points, 6 steps) on 16 vCPUs (Intel Xeon), summing to 33 min.", "r²SCAN single point, 9 runs (spin-polarised): from 3.8 min (32 atoms, 100 k-points, cell with vacuum) to 13 min (48 atoms, 49 k-points, cell with vacuum) on 16 vCPUs (Intel Xeon), summing to 62 min.", "Together these used 27 vCPU-hours.", "These runs were for 5 cuts of its faces together."]}}